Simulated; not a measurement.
{"formula": "Li3ReO4", "space_group": "P2/c", "property": "refractive index and optical absorption", "method": {"name": "r²SCAN by independent particles, moved to HSE06's gap, without excitons, local fields, phonons or spin–orbit coupling", "program": "dft", "known_error": "In our tests on 54 crystals with direct gaps over 1.2 eV, it missed the refractive index measured below the gap by 3% on average, while Abbe numbers were about a quarter too high, and absorption near the edge was often only half the measured."}, "notes": ["The onsets share the error of HSE06's gap. In our tests on 150 semiconductors to which it gave 1 to 4 eV, HSE06 missed the measured gap by 0.3 eV on average, and was up to about 1 eV too narrow in ionic ones.", "Coordinates of k are in the reciprocal axes of the conventional cell."], "caution": "Some of these results are doubtful; see the notes after them.", "structure": {"cell": {"a": 5.185, "b": 5.809, "c": 4.776, "beta": 108.61}, "sites": [["Li", "2e", 0, 0.1146, 0.25], ["Li", "2e", 0, 0.6389, 0.25], ["Li", "2f", 0.5, 0.9024, 0.25], ["Re", "2f", 0.5, 0.3891, 0.25], ["O", "4g", 0.2523, 0.3667, 0.5077], ["O", "4g", 0.2734, 0.1586, 0.0173]], "relaxed_in": "r²SCAN", "starting_structure": "a calculated one from the Alexandria database"}, "values": {"refractive_index_at_long_wavelengths": 2.76, "electronic_permittivity": 7.62, "refractive_index_at_589_nm": 3.41, "refractive_index_at_589_nm_by_polarisation": {"nearly perpendicular to the bc plane": 2.28, "along b": 3.04, "at 5° from c": 4.51}, "birefringence_at_long_wavelengths": 1.112, "birefringence_at_589_nm": 2.229, "abbe_number": null, "onset_of_direct_absorption_at_1_per_μm_eV": 1.31, "onset_above_band_gap_eV": 0.22, "onset_of_direct_absorption_at_10_per_μm_eV": 2.32, "direct_absorption_at_589_nm_per_μm": 1.3, "efficiency_of_an_ideal_solar_cell_0.5_μm_thick_by_direct_absorption_percent": 24.1}, "ground_state": {"method": "r²SCAN", "program": "dft", "energy_above_hull_meV_per_atom": 31, "magnetic_order": "none"}, "notes_on_the_results": {"notes": ["Every transition is moved up by 0.82 eV, which makes the least direct gap 1.31 eV, as in HSE06. The band gap in HSE06 is 1.09 eV, and without phonons nothing is absorbed between the two.", "The transition across r²SCAN's least direct gap, at the zone-boundary point k = (0, 0.5, 0), is forbidden or nearly so: its Kane energy 2|p|²/m is under 0.01 eV. The first transition at that point whose mean Kane energy is 1 eV or more lies 0.96 eV higher.", "Some polarisation reaches 1 per μm at 1.31 eV, and at 1.56 eV all of them do, a spread of 0.25 eV. The first polarisation lies at 22° from c and the last nearly perpendicular to the bc plane, 72° apart.", "Up to 8 eV, the mean ε₂, smoothed by 0.1 eV, has peaks of 1.6 at 1.5 eV, 15 at 2.6 eV and 6.7 at 5.0 eV.", "Light of 589 nm lies above the direct gap, so the index there is the real part of a complex one, which we haven't tested and which can change fast with the wavelength. The mean index rises by 0.9922 from 656 to 486 nm, for an Abbe number of 2.4, which doesn't count, since the crystal absorbs at or near those wavelengths.", "Sunlight (AM1.5G) offers 44.3 mA/cm² above the band gap of 1.09 eV, of which a film 500 nm thick on a mirror, with no reflection at its front, absorbs 32.9 by direct transitions. With only the radiative loss of a perfect absorber with that gap, a film's efficiency would be 24.1%. That is as uncertain as the absorption near the edge.", "The shift exceeds the gap that it corrects, so the strength of the absorption near the edge is uncertain. If p, d or f levels of Re form a band edge, spin–orbit coupling mixes them, which can brighten a weak or forbidden transition, though not one that parity forbids, and can shrink the spread between polarisations.", "Spin–orbit coupling, which is left out, narrows the least direct gap by 0.18 eV, and may move the onsets by as much. The absorption at 589 nm could then be much stronger.", "The remaining notes are on the crystal's structure and ground state.", "In r²SCAN, a gap as narrow as this crystal's is often half the real one, or less."]}, "run_times": {"this_property": ["HSE06 single point with band energies (16 atoms, 126 k-points, bands at 3 k-points): 28 s on 16 vCPUs (Intel Xeon).", "r²SCAN single point with independent-particle optics (16 atoms, 240 k-points, 120-point k-mesh for the optics, 95 bands, k·p interpolation between the k-points): 73 s on 4 vCPUs (Intel Xeon).", "r²SCAN single point with independent-particle optics (16 atoms, 240 k-points, 1 k-point for the optics, 29 empty bands): 29 s on 4 vCPUs (Intel Xeon).", "Together these used 14 vCPU-minutes."]}}